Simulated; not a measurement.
{"formula": "Cs4B9S9", "space_group": "P-1", "property": "effective masses", "method": {"name": "r²SCAN without spin–orbit coupling or phonons, as the bare bands' conductivity masses, averaged over each edge's carriers at 300 K", "program": "The DFT code and BoltzTraP2 26.3.1", "known_error": "We have no test on bands as narrow as its holes', whose masses depend strongly on the functional, and whose real carriers often hop as small polarons, while in our tests the electrons' masses of 12 semiconductors were 8% off HSE06's."}, "notes": ["A carrier's mass is the harmonic mean over directions.", "The distance to the next band is the least at one k-point, among the states within 0.1 eV of the edge.", "Values are capped at 50 mₑ. A heavier mass is only rough, and the interpolation's noise can make it far too light.", "Coordinates of k are in the reciprocal axes of the conventional cell.", "The remaining notes are on the crystal's structure and ground state.", "The gap in r²SCAN is typically 20 to 30% too narrow, by our tests."], "caution": "Some of these results are doubtful; see the notes after them.", "structure": {"cell": {"a": 10.432, "b": 10.465, "c": 10.966, "alpha": 103.44, "beta": 92.16, "gamma": 109.7}, "sites": [["Cs", "2i", 0.0108, 0.1492, 0.3786], ["Cs", "2i", 0.3706, 0.1137, 0.13], ["Cs", "2i", 0.3821, 0.3156, 0.7594], ["Cs", "2i", 0.3787, 0.7445, 0.5297], ["B", "2i", 0.024, 0.3787, 0.8772], ["B", "2i", 0.0315, 0.6618, 0.98], ["B", "2i", 0.0413, 0.4906, 0.1456], ["B", "2i", 0.1332, 0.5615, 0.9179], ["B", "2i", 0.1395, 0.454, 0.0222], ["B", "2i", 0.1414, 0.628, 0.0843], ["B", "2i", 0.1793, 0.8522, 0.3007], ["B", "2i", 0.2302, 0.8237, 0.8565], ["B", "2i", 0.2574, 0.4288, 0.2501], ["S", "2i", 0.0107, 0.232, 0.7362], ["S", "2i", 0.0851, 0.8353, 0.9433], ["S", "2i", 0.1079, 0.4749, 0.2985], ["S", "2i", 0.2577, -0.0007, 0.4314], ["S", "2i", 0.2688, 0.6593, 0.8333], ["S", "2i", 0.2823, 0.776, 0.1935], ["S", "2i", 0.2864, 0.4115, 0.0812], ["S", "2i", 0.3296, 0.9651, 0.7981], ["S", "2i", 0.3697, 0.4067, 0.3607]], "relaxed_in": "r²SCAN", "starting_structure": "a measured one from the Crystallography Open Database"}, "values": {"electron_mass_mₑ": 2.0, "electron_masses_by_direction_mₑ": {"at 7° from the normal to the ac plane": 1.1, "at 9° from [101]": 2.1, "at 11° from [10−1]": 6.2}, "electron_density_of_states_mass_mₑ": 2.2, "effective_density_of_conduction_states_at_300_K_per_cm3": 7.9e+19, "conduction_bottom_at": "zone-boundary point k = (0.5, −0.5, 0.5)", "distance_to_the_next_conduction_band_eV": 0.07, "hole_mass_mₑ": 11, "hole_masses_by_direction_mₑ": {"at 6° from [101]": 4.8, "at 7° from the normal to the ac plane": 28, "at 11° from [10−1]": "over 50"}, "hole_density_of_states_mass_mₑ": 11, "effective_density_of_valence_states_at_300_K_per_cm3": 9.3e+20, "valence_top_at": "Γ", "distance_to_the_next_valence_band_eV": 0.0}, "ground_state": {"method": "r²SCAN", "program": "dft", "energy_above_hull_meV_per_atom": 0, "magnetic_order": "none"}, "notes_on_the_results": {"notes": ["The valence band comes within 0.02 eV of its top at the zone-boundary point k = (0.5, −0.5, 0.5) too.", "Holes, whose edge lies at Γ: 4.77 mₑ at 6° from [101], 28.3 at 7° from the normal to the ac plane and 52 at 11° from [10−1], with a harmonic mean of 11.4. Their band comes within 0.02 eV of that edge at the zone-boundary point k = (0.5, −0.5, 0.5), where the gap counts as direct. Their density-of-states mass, with all bands and valleys, is 11.2 mₑ. At the edge's own wavevector, the next band lies 0.11 eV lower. Among the states within 0.1 eV of the edge, that vertical distance falls to zero.", "HSE06 puts the valence top at zone-boundary point k = (0.5, 0, 0), so the holes' masses may differ from these.", "A check of the slopes at some points suggests that the interpolation makes the holes about 11% too heavy."]}, "run_times": {"this_property": ["r²SCAN single point with band energies, 6 runs (44 atoms, 12 k-points): from 16 s (bands at 1 k-point) to 3.2 min (bands at 264 k-points) on 16 vCPUs (AMD EPYC), summing to 11 min.", "BoltzTraP2, band interpolation and Boltzmann transport (44 atoms, 16 bands, 508 irreducible k-points): 6 s on 4 vCPUs (AMD EPYC).", "Together these used 2.9 vCPU-hours."]}}